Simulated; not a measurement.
{"formula": "Bi2(SO4)3", "space_group": "P2_1/c", "property": "refractive index and optical absorption", "method": {"name": "r²SCAN with spin–orbit coupling, by independent particles, with the shift that would give HSE06's gap without the coupling, and without excitons, local fields or phonons", "program": "dft", "known_error": "In our tests it missed 15 measured gaps of compounds of Tl, Pb or Bi by 0.4 eV on average, mostly too low, and eight refractive indices were 4% too high."}, "notes": ["Each transition is smeared by 0.1 eV, which limits how well an onset is placed.", "The remaining notes are on the crystal's structure and ground state.", "With spin–orbit coupling a gap in r²SCAN is usually too narrow, so it needn't be nearer the real one than the gap without."], "caution": "The crystal's structure or ground state is in some doubt; see the notes after the results.", "structure": {"cell": {"a": 8.814, "b": 9.433, "c": 14.483, "beta": 121.83}, "sites": [["Bi", "4e", 0.155, 0.0406, 0.3829], ["Bi", "4e", 0.3519, 0.0274, 0.1176], ["S", "4e", 0.0527, 0.7596, 0.5083], ["S", "4e", 0.2457, 0.1057, 0.8389], ["S", "4e", 0.4763, 0.6352, 0.8696], ["O", "4e", 0.0229, 0.6201, 0.9352], ["O", "4e", 0.0279, 0.6919, 0.0972], ["O", "4e", 0.0751, 0.1459, 0.0549], ["O", "4e", 0.1032, -0.0023, 0.7914], ["O", "4e", 0.1712, 0.2519, 0.2996], ["O", "4e", 0.2366, 0.7052, 0.5575], ["O", "4e", 0.4016, 0.6406, 0.9394], ["O", "4e", 0.3389, 0.0997, 0.959], ["O", "4e", 0.3771, 0.078, 0.8063], ["O", "4e", 0.3319, 0.095, 0.5663], ["O", "4e", 0.3731, -0.0249, 0.2843], ["O", "4e", 0.4594, 0.7721, 0.8155]], "relaxed_in": "r²SCAN", "starting_structure": "a calculated one from the Materials Project"}, "values": {"refractive_index_at_long_wavelengths": 1.8, "electronic_permittivity": 3.24, "refractive_index_at_589_nm": 1.84, "refractive_index_at_589_nm_by_polarisation": {"at 9° from c": 1.82, "nearly perpendicular to the bc plane": 1.85, "along b": 1.85}, "birefringence_at_long_wavelengths": 0.02, "birefringence_at_589_nm": 0.024, "abbe_number": 28, "onset_of_direct_absorption_at_1_per_μm_eV": 4.63, "onset_above_band_gap_eV": 0.09, "onset_of_direct_absorption_at_10_per_μm_eV": 4.71, "direct_absorption_at_589_nm_per_μm": 0, "efficiency_of_an_ideal_solar_cell_0.5_μm_thick_by_direct_absorption_percent": 0.0}, "ground_state": {"method": "r²SCAN", "program": "dft", "energy_above_hull_meV_per_atom": 20, "magnetic_order": "none"}, "notes_on_the_results": {"notes": ["Every transition is moved up by 0.93 eV, which without the coupling would make the least direct gap 5.73 eV, as in HSE06. The coupling narrows r²SCAN's least direct gap by 1.10 eV, to 3.71 eV, which the shift makes 4.63 eV. It narrows r²SCAN's band gap by 1.09 eV, and the same change turns the 5.63 eV in HSE06 into 4.54 eV.", "All polarisations reach 1 per μm together, at 4.63 eV.", "Up to 12 eV, the mean ε₂, smoothed by 0.1 eV, has peaks of 2.6 at 5.3 eV, 3.7 at 7.5 eV, 2.3 at 9.3 eV and 2.7 at 11.5 eV.", "Without the coupling, by the same functional and shift, absorption would reach 1 per μm at 5.73 eV, which is 0.10 eV above its band gap of 5.63 eV; the spread between polarisations would be 0.10 eV; the index at 589 nm would be 1.79; the Abbe number would be 38.1; a film's efficiency would be 0.0%.", "The remaining notes are on the crystal's structure and ground state.", "The crystal's relaxation moved far from the starting structure.", "The crystal lies 20 meV per atom above another structure of this formula, one from the Materials Project in space group C2/c.", "The ground state's band edges weren't searched for again with spin–orbit coupling, so its gap with that may be too wide.", "Without spin–orbit coupling, a wide gap in r²SCAN of an oxide of Bi is typically within about 10% of the measured edge of absorption."]}, "run_times": {"this_property": ["r²SCAN single point (68 atoms, 12 k-points): 10 s on 16 vCPUs (AMD EPYC).", "HSE06 single point with band energies (68 atoms, 6 k-points, bands at 7 k-points): 75 s on 32 vCPUs (Intel Xeon).", "r²SCAN+SOC single point with band energies (68 atoms, 12 k-points, with a search for the band edges over many further k-points): 2.0 min on 16 vCPUs (Intel Xeon).", "r²SCAN+SOC single point with independent-particle optics (68 atoms, 12 k-points, 96-point k-mesh for the optics, 904 bands): 16 min on 16 vCPUs (AMD EPYC).", "r²SCAN single point with independent-particle optics, 2 runs (68 atoms, 452 bands): 1.9 min (12 k-points, 96-point k-mesh for the optics) and 3.3 min (24 k-points, 12-point k-mesh for the optics, k·p interpolation between the k-points) on 16 vCPUs (Intel Xeon).", "Together these used 6.9 vCPU-hours."]}}